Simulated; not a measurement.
{"material": "amorphous Ge₂₃Sb₂₃Ga₁₃Se₄₁", "nominal_atomic_percent": {"Ga": 13.0, "Ge": 23.0, "Sb": 23.0, "Se": 41.0}, "how_its_cells_were_made": "A learned potential (a NEP) cooled 6 melts of about 100 atoms (starting temperature 1200 K) at 0.7 K/ps, under 0.3 GPa, and another, PET-MAD, annealed them. VASP, in r²SCAN+rVV10 without spin, then relaxed each glass's atoms and volume at 0 K. The melts were cooled under a load, which was chosen to bring six trial glasses near their measured densities. So fast a quench leaves more disorder than a real glass has, and the composition may really crystallise or unmix.", "cell": "Number 5 of 6. One cell's values scatter about the glass's.", "atoms_in_the_cell": {"Ga": 13, "Ge": 23, "Sb": 23, "Se": 41}, "structure": {"method": "A learned potential's quench, last relaxed in r²SCAN+rVV10 by our DFT code.", "cubic_cell_side_angstrom": 13.998, "positions_angstrom": {"Ga": [[10.39, 10.36, 8.26], [8.23, 10.08, 12.46], [12.29, 13.88, 13.43], [1.73, 6.92, 13.81], [1.19, 1.04, 5.43], [5.04, 11.33, 0.23], [1.47, 12.11, 13.89], [3.08, 13.13, 2.48], [13.38, 13.78, 2.49], [9.82, 13.26, 10.59], [6.99, 10.07, 5.99], [5.09, 6.35, 1.77], [12.16, 3.22, 1.36]], "Ge": [[10.18, 7.66, 12.69], [1.98, 6.0, 9.82], [2.45, 3.13, 1.43], [4.72, 0.58, 6.32], [4.91, 13.4, 12.88], [13.34, 11.77, 8.96], [4.0, 4.66, 6.21], [0.73, 7.97, 8.91], [11.6, 6.56, 2.56], [11.18, 2.25, 9.74], [3.76, 4.76, 8.71], [6.59, 6.14, 5.37], [13.58, 8.0, 2.37], [3.49, 2.65, 9.97], [1.08, 4.31, 3.44], [6.26, 11.94, 9.26], [3.07, 10.71, 10.82], [4.43, 9.01, 7.83], [10.12, 5.93, 0.57], [9.76, 0.18, 2.42], [4.94, 5.3, 12.06], [13.48, 4.51, 7.79], [1.53, 6.74, 3.28]], "Sb": [[1.23, 1.49, 10.73], [6.31, 1.68, 12.58], [9.64, 13.98, 5.1], [0.03, 4.17, 10.47], [12.03, 6.75, 10.93], [13.17, 7.05, 6.93], [6.12, 2.05, 9.67], [12.89, 9.71, 4.28], [7.03, 3.45, 2.95], [9.35, 4.98, 8.09], [8.14, 4.04, 0.32], [6.14, 0.79, 2.19], [1.59, 9.98, 5.26], [13.7, 0.46, 8.54], [10.2, 7.82, 4.53], [10.77, 7.56, 8.45], [8.49, 8.51, 2.09], [6.24, 4.97, 9.73], [7.66, 10.99, 3.59], [1.75, 10.28, 8.15], [1.4, 3.62, 6.05], [6.79, 13.62, 4.72], [3.79, 3.07, 12.72]], "Se": [[7.73, 12.23, 11.43], [11.7, 4.48, 13.44], [9.43, 0.75, 8.79], [3.16, 7.05, 11.75], [12.1, 11.38, 6.93], [4.47, 4.29, 2.75], [1.69, 13.49, 7.2], [13.6, 8.84, 10.81], [4.64, 11.38, 2.59], [11.24, 11.26, 10.39], [5.7, 2.82, 6.27], [11.35, 3.45, 7.21], [6.25, 7.71, 3.41], [2.97, 10.31, 13.35], [8.96, 5.5, 4.91], [8.27, 11.29, 7.7], [8.03, 13.54, 0.97], [2.87, 0.1, 0.2], [2.41, 7.5, 5.38], [10.05, 11.49, 4.51], [10.53, 0.89, 12.25], [9.87, 4.27, 10.56], [6.89, 7.91, 7.1], [12.59, 4.41, 3.46], [9.94, 2.54, 2.11], [6.48, 9.5, 13.97], [8.4, 8.07, 11.14], [10.3, 9.8, 13.77], [1.02, 4.7, 0.11], [13.9, 8.46, 0.05], [12.98, 0.74, 4.57], [4.83, 11.01, 6.5], [3.25, 0.94, 4.06], [0.93, 11.94, 2.31], [5.35, 9.72, 10.11], [3.81, 13.08, 10.77], [6.44, 6.21, 13.75], [13.73, 1.49, 0.73], [13.7, 12.3, 12.38], [11.44, 12.7, 1.47], [3.11, 7.74, 1.66]]}}, "density": {"method": "The volume that VASP's r²SCAN+rVV10 gave after the learned potential's quench.", "known_error": "It was about 4% under the measured density in 32 chalcogenide glasses and films.", "g_per_cm3": 5.22}, "thermal_conductivity": {"method": "Calculated by the harmonic theory of Allen and Feldman, in r²SCAN+rVV10 without spin, by our plane-wave PAW DFT code. That relaxed the cell's atoms again at its volume, to 0.003 eV/Å, and found its force constants by perturbation theory, at 420 eV and Γ. They were interpolated to 4×4×4 wavevectors. The long-ranged forces of the Born charges are left out in this cell, where the filled and empty levels at that k-point, which may be a defect's, lie within 0.5 eV, and the levels there are smeared by 0.05 eV. A mode's diffusivity sums its couplings to the others by the heat flux, and we gave that sum's delta function a Gaussian's standard deviation of 0.41 meV, which is four spacings of the lower half of the modes. The modes have Bose–Einstein statistics, and the structure is frozen at every temperature. Anharmonicity, the long free paths of sound waves, any electrons' heat and a film's interfaces are left out.", "known_error": "It usually reads low, and it failed its check on changes. For about 35 chalcogenide glasses and films at room temperature, it gave a median of about 0.75 of the measured value, and 0.6 to 1.15 for eight in ten. Most bulk selenides read about 0.7, as did Ge₂Sb₂Te₅, the best-measured film, while one laboratory's films and two Te-rich glasses mostly read high. It followed the changes among bulk Ge–Ga–Se glasses, but among like tellurides it did worse than assuming none. Other temperatures are unchecked, and many such glasses soften or crystallise below 600 K.", "at_300_k_w_per_m_k": 0.184, "along_x_y_and_z_at_300_k_w_per_m_k": [0.207, 0.181, 0.163], "by_temperature_w_per_m_k": {"100 K": 0.166, "150 K": 0.176, "200 K": 0.181, "250 K": 0.183, "300 K": 0.184, "400 K": 0.185, "500 K": 0.185, "600 K": 0.186}}, "run_times": ["r²SCAN+rVV10 relaxation, perturbation theory and Allen–Feldman sums in our DFT code (100 atoms): 3,395 s on 16 vCPUs (AMD EPYC)."]}